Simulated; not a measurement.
{"formula": "Rb2ZnI4", "space_group": "P2_1/m", "property": "refractive index and optical absorption", "method": {"name": "r²SCAN+rVV10 by independent particles, moved to HSE06's gap, without excitons, local fields, phonons or spin–orbit coupling", "program": "dft", "known_error": "In our tests on 54 crystals with direct gaps over 1.2 eV, it missed the refractive index measured below the gap by 3% on average, while Abbe numbers were about a quarter too high, and absorption near the edge was often only half the measured."}, "notes": ["If p, d or f levels of I form a band edge, spin–orbit coupling mixes them, which can shrink the spread between polarisations.", "The onsets rest on HSE06's gap, which is too narrow in such halides, and leave out excitons, which lower a real edge and so take back part of that error. In our tests on five, that gap lay from 1.5 eV under the measured edge of absorption to 0.3 above it.", "The remaining notes are on the crystal's structure and ground state.", "The gap of a halide in r²SCAN+rVV10 is typically 25 to 35% too narrow, by our tests.", "With spin–orbit coupling a gap in r²SCAN+rVV10 is usually too narrow, so it needn't be nearer the real one than the gap without."], "caution": "Some of these results are doubtful; see the notes after them.", "structure": {"cell": {"a": 7.567, "b": 8.058, "c": 10.287, "beta": 109.81}, "sites": [["Rb", "2e", 0.1942, 0.25, 0.0376], ["Rb", "2e", 0.2967, 0.25, 0.5869], ["Zn", "2e", 0.8037, 0.25, 0.2163], ["I", "2e", 0.5798, 0.25, 0.3596], ["I", "2e", 0.6308, 0.25, 0.9472], ["I", "4f", 0.0256, 0.5066, 0.2799]], "relaxed_in": "r²SCAN+rVV10", "starting_structure": "a calculated one from the Materials Project"}, "values": {"refractive_index_at_long_wavelengths": 1.86, "electronic_permittivity": 3.46, "refractive_index_at_589_nm": 1.91, "birefringence_at_long_wavelengths": 0.01, "birefringence_at_589_nm": 0.01, "abbe_number": 24, "onset_of_direct_absorption_at_1_per_μm_eV": 4.22, "onset_above_band_gap_eV": 0.06, "onset_of_direct_absorption_at_10_per_μm_eV": 4.84, "direct_absorption_at_589_nm_per_μm": 0, "efficiency_of_an_ideal_solar_cell_0.5_μm_thick_by_direct_absorption_percent": 0.0}, "ground_state": {"method": "r²SCAN+rVV10", "program": "dft", "energy_above_hull_meV_per_atom": 0, "magnetic_order": "none"}, "notes_on_the_results": {"notes": ["Every transition is moved up by 0.57 eV, which makes the least direct gap 4.16 eV, as in HSE06. That is also its band gap.", "The transition across r²SCAN+rVV10's least direct gap, at Γ, is allowed: its Kane energy 2|p|²/m is 2.33 eV, as a mean over polarisations.", "Some polarisation reaches 1 per μm at 4.17 eV, and at 4.57 eV all of them do, a spread of 0.40 eV. The first polarisation lies along b and the last at 15° from c, 90° apart.", "Up to 11 eV, the mean ε₂, smoothed by 0.1 eV, has a peak of 7.0 at 7.1 eV.", "Spin–orbit coupling, which is left out, narrows the least direct gap by 0.25 eV, and may move the onsets by as much."]}, "run_times": {"this_property": ["HSE06 single point with band energies (14 atoms, 12 k-points, bands at 7 k-points): 48 s on 16 vCPUs (AMD EPYC).", "r²SCAN+rVV10 single point with independent-particle optics, 2 runs (14 atoms, 30 k-points): 54 s (1 k-point for the optics, 44 empty bands) and 20 min (98 empty bands, k·p interpolation between the k-points) on 4 vCPUs (AMD EPYC).", "Together these used 94 vCPU-minutes."]}}